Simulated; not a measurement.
{"formula": "BaCuB2O5", "space_group": "C2", "property": "the electronic and static permittivities, Born charges and optical vibrations at Γ", "method": {"name": "the dielectric response, starting from the crystal as relaxed in r²SCAN+D4", "program": "our DFT code", "run_in": "r²SCAN+D4, with HSE06's ε∞", "as_run": ["Our DFT code calculated the vibrations at Γ and the Born charges in r²SCAN+D4, from the forces and the Berry phases with atoms moved, for the relaxed crystal, in its magnetic order. Perturbation theory here doesn't take that functional with spin, so the electronic permittivity is HSE06's, on the same structure. In our tests HSE06's electronic permittivity was 5% below the measured one in MnO, and 7 to 25% below PBEsol+U's in four oxides."], "by_quantity": ["birefringence: HSE06, on the structure from r²SCAN+D4, of the electrons alone, at long wavelengths; in size", "electronic permittivity: HSE06, on the structure from r²SCAN+D4", "refractive index: HSE06, on the structure from r²SCAN+D4, of the electrons alone, at long wavelengths"], "in_general": "Perturbation theory gives the electronic permittivity and, except in most magnets, the Born charges. Where it can't take the ground state's functional, another stands in. Harmonic vibrations give the ions' part. Against measurements, r²SCAN's electronic permittivity was typically 5% off (HSE06's 2%), at worst 31% high or 66% low, and the top frequency 3%. Across 120 crystals, r²SCAN's static permittivity was typically 4% off below 20, and 21% above. Our DFT code gives the electrons' response and force constants. A repeat uses VASP. Our own scripts take slopes where runs give only forces or Berry phases, impose symmetry and sum rules, find the modes, and apply Gonze and Lee's formulas."}, "notes": ["Our DFT code calculated the vibrations at Γ and the Born charges in r²SCAN+D4, from the forces and the Berry phases with atoms moved, for the relaxed crystal, in its magnetic order. Perturbation theory here doesn't take that functional with spin, so the electronic permittivity is HSE06's, on the same structure. In our tests HSE06's electronic permittivity was 5% below the measured one in MnO, and 7 to 25% below PBEsol+U's in four oxides."], "structure": {"cell": {"a": 6.473, "b": 9.147, "c": 3.981, "beta": 96.15}, "sites": [["Ba", "2a", 0, 0, 0], ["Cu", "2b", 0, 0.5898, 0.5], ["B", "4c", 0.1793, 0.3043, 0.4041], ["O", "2b", 0, 0.2341, 0.5], ["O", "4c", 0.1865, 0.7246, 0.758], ["O", "4c", 0.2151, 0.4485, 0.4703]], "relaxed_in": "r²SCAN+D4", "starting_structure": "a measured one from the Crystallography Open Database"}, "values": {"electronic_permittivity": "2.95 (in HSE06, on the structure from r²SCAN+D4)", "static_permittivity": 7.4, "refractive_index": "1.716 (in HSE06, on the structure from r²SCAN+D4)", "birefringence": "0.179 (in HSE06, on the structure from r²SCAN+D4)", "lowest_optical_vibration_at_Γ_in_cm⁻¹": "99 (in r²SCAN+D4)", "highest_vibration_at_Γ_without_the_longitudinal_shift_in_cm⁻¹": "1357 (in r²SCAN+D4)", "highest_vibration_at_Γ_with_the_longitudinal_shift_in_cm⁻¹": 1484}, "notes_on_the_results": {"notes": ["Electronic permittivity ε∞, with the ions held: 3.20 along b, and from 2.59 to 3.05 in the plane of a and c, with a mean of 2.95. Well below the gap and above the vibrations, the mean gives a refractive index of 1.716, and the birefringence is 0.179.", "Born charges in e, as means over directions: Ba +2.68, Cu +1.84 (principal values +0.87, +2.31 and +2.34), B +2.13 (principal values +0.48, +2.65 and +3.27), O1 −1.71 (principal values −2.77, −1.60 and −0.75), O2 −1.81 (principal values −2.83, −1.42 and −1.20), O3 −1.73 (principal values −2.51, −1.56 and −1.10).", "Static permittivity, with the ions free and the cell held: 8.80 along b, and from 6.14 to 7.34 in the plane of a and c, with a mean of 7.43. Of the 4.48 that the ions add to the mean, 1.05 comes from the vibration at 99 cm⁻¹ (kinetic energy 53% Ba, 25% Cu and 18% O), 0.59 from that at 134 cm⁻¹ (39% Ba, 29% O and 25% Cu) and 0.40 from that at 199 cm⁻¹ (83% O and 11% Cu). The polar vibrations' mean frequency, weighted by what each adds and taken over inverse squares, is 144 cm⁻¹.", "Optical vibrations at Γ, without the longitudinal shift, run from 99 to 1357 cm⁻¹, and number 24. The lowest one's kinetic energy is 53% Ba, 25% Cu and 18% O, and the highest one's 75% B and 25% O. With the field that a long polar wave brings, the highest frequency in any direction is 1484 cm⁻¹.", "For comparison, the crystal was relaxed again and calculated wholly in PBEsol, with a U of 7 eV on Cu, without dispersion forces. Its volume there is 0.2% smaller. That gives a mean electronic permittivity of 3.47 and a static one of 8.57, with the lowest vibration at 90 cm⁻¹."]}, "run_times": {"this_calculation": ["Our DFT code, r²SCAN+D4 finite-difference Γ-point phonons with their ground state (9 atoms, 120 k-points, spin-polarised): 3.9 min on 16 vCPUs (AMD EPYC).", "Our DFT code, r²SCAN+D4 single point with Berry-phase polarisation (9 atoms, 200 k-points, spin-polarised): 37 s on 4 vCPUs (AMD EPYC).", "Our DFT code, r²SCAN+D4 single point with Berry-phase polarisation, 27 runs (9 atoms, 200 k-points, spin-polarised): 17 to 71 s each on 16 vCPUs, summing to 14 min.", "Our DFT code, HSE06 single point (9 atoms, 45 k-points, spin-polarised): 2.6 min on 16 vCPUs (Intel Xeon).", "Our DFT code, HSE06 DFPT permittivity and Born charges with their ground state (9 atoms, 45 k-points, 128-point k-mesh for the field's response in a reduced basis, 224-point k-mesh for the sum of the electric susceptibility, 3×3×3 k-mesh for the exact exchange in that response, spin-polarised): 1.7 h on 32 vCPUs (AMD EPYC).", "Our DFT code, PBEsol+U single point, 5 runs (9 atoms, spin-polarised): from 9 s (40 k-points, light settings) to 87 s (324 k-points) on 4 vCPUs (Intel Xeon), summing to 2.6 min.", "Our DFT code, PBEsol+U search for the lowest filling of the orbitals, 2 runs (9 atoms, 24 k-points, spin-polarised, light settings): 7 to 9 s each on 4 vCPUs (Intel Xeon).", "Our DFT code, PBEsol+U relaxation (9 atoms, 80 k-points, spin-polarised, 8 steps): 2.1 min on 4 vCPUs (Intel Xeon).", "Our DFT code, PBEsol+U single point with band energies (9 atoms, 324 k-points, bands at 174 k-points, spin-polarised): 15 s on 16 vCPUs (AMD EPYC).", "Our DFT code, PBEsol+U single point with band energies, 2 runs (9 atoms, 324 k-points, spin-polarised): 75 s (bands at 36 k-points) and 75 s (bands at 10 k-points) on 4 vCPUs (Intel Xeon).", "Our DFT code, PBEsol+U DFPT Γ-point phonons, permittivity and Born charges with their ground state (9 atoms, 120 k-points, 480-point k-mesh for the field's response in a reduced basis, 800-point k-mesh for the sum of the electric susceptibility, spin-polarised): 3.2 min on 16 vCPUs (AMD EPYC).", "Together these used 61 vCPU-hours."]}}